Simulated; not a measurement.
{"material": "amorphous Ga₀.₇Ta₀.₃O₁.₅₄N₀.₁₇ on SiGe", "family": "amorphous insulators on silicon, germanium and other cubic channels", "design": {"channel": "SiGe", "host": "Ga", "guest": "Ta", "share": 0.3, "nitrogen": 0.1}, "what": "one periodic stack of amorphous Ga₀.₇Ta₀.₃O₁.₅₄N₀.₁₇ and SiGe(001), with two interfaces", "formula": "Ga35Ta15Ge44N10O91Si44", "method": "A stack is periodic, with two abrupt interfaces on SiGe(001), and has no native oxide, interlayer, hydrogen or fixed charge. The insulator has just enough extra anions to take the electrons of the faces' cut bonds. The channel is an unstrained, ordered cell of eight atoms, and not a random alloy. The insulator was melted and quenched between the faces by the learned potential PET-MAD, with every mass set to 25 u, under restraints that keep the channel whole, its back bonds free of anions, the anions apart and the film unpolarised. Then r²SCAN relaxed it for up to about eight steps at one k-point, with the channel's inner planes held, and lined up the two sides by the potentials at their atoms. The insulator's edges are medians over 6 cells of the glass alone, which PET-MAD quenched and r²SCAN relaxed. They are from PBE0 with 1/ε∞ of exact exchange, in one snapshot of PET-MAD's zero-point and 300 K vibrations. The channel's edges are HSE06's at r²SCAN's lattice, with the valence edge raised as spin–orbit coupling raises r²SCAN's. The code is our DFT code, but for the channel's lattice and spin–orbit shift and the glass's ε∞, which are VASP's.", "check_against_measurements": {"summary": "This method failed its check, against internal photoemission from one group on 12 channels and photoemission from seven groups on silicon. Between channels, a change in the insulator's conduction edge over the channel's valence edge was 0.68 eV off (root mean square), where 0.5 was allowed and predicting no change gives 0.70. A change of insulator was 0.69 eV off for electrons, against 0.64, and 0.87 for holes, against 0.92. Without silica, both were about twice as far off as predicting no change. Against internal photoemission, the conduction edges of insulators other than silica lay 0.5 eV too low on silicon, on average, and 0.5 eV too high on germanium. Barriers for holes were 0.7 eV too high on average, and Al₂O₃'s and HfO₂'s on silicon 0.9 to 2.3 eV too high. Nine of the alloy channels weren't compared, SiGe among them. The channel's gap, which the barrier for electrons subtracts, is unchecked, as are the density, the permittivity and the bonds.", "properties": {}}, "caveats": ["The potential feels no long-range field, and it sets where the ions near the interface end up, and so the interface's dipole. Melting eight pairs again in r²SCAN moved their mean barriers by up to 0.7 eV, and the standard errors leave that out.", "A stack has a gap if r²SCAN gives it over 0.3 eV at its one k-point. The others are averaged in, and the mean is unsound if they are the majority.", "By our own rule, a cell is partly crystallised if its cations' strongest Bragg peak is over half a perfect crystal's. Glassy ones have 0.15 to 0.4 of it, and some lie between.", "The hybrid's gaps of these glasses can miss those of real films by about 2 eV either way. Silica's is 9.9 eV against a measured 8.9 (Afanas'ev and Stesmans, 2000)."], "this_stack": {"electron_barrier_ev": -0.157, "hole_barrier_ev": 4.253, "r2scan_gap_at_one_k_point_ev": 0.072}, "mean_of_all_stacks": {"electron_barrier_ev": 0.481, "hole_barrier_ev": 3.615, "percent_with_a_gap": 60.0}, "partly_crystallised": false, "strongest_bragg_peak_of_the_cations": 0.151, "mean_atom_of_the_channel_faces": {"bonds_to_insulator_anions": 2.062, "bonds_to_insulator_cations": 0.0, "bonds_along_the_face": 0.0, "share_with_under_four_bonds": 0.0}, "largest_force_left_ev_angstrom": 0.073, "quench_ps": 15.0, "structure_from_learned_potential": {"lattice_angstrom": [[11.106, 0.0, 0.0], [0.0, 11.106, 0.0], [0.0, 0.0, 33.077]], "sites_fractional": [["Si", 0.026, 0.0277, 0.4137], ["Ge", 0.2364, 0.2325, 0.4182], ["Si", 0.0004, 0.4581, 0.4281], ["Ge", 0.2648, 0.7854, 0.4212], ["Si", 0.4885, 0.9785, 0.4199], ["Ge", 0.7717, 0.2727, 0.4191], ["Si", 0.5249, 0.5244, 0.4239], ["Ge", 0.7431, 0.7304, 0.4186], ["Si", 0.1214, 0.3711, 0.377], ["Ge", 0.3879, 0.1244, 0.3786], ["Si", 0.1261, 0.8832, 0.3748], ["Ge", 0.3783, 0.6271, 0.3824], ["Si", 0.6214, 0.3825, 0.3798], ["Ge", 0.8825, 0.1326, 0.3752], ["Si", 0.6246, 0.8721, 0.3777], ["Ge", 0.8994, 0.6157, 0.3833], ["Si", 0.0047, 0.2532, 0.3335], ["Ge", 0.2542, 0.0064, 0.335], ["Si", 0.005, 0.7486, 0.3371], ["Ge", 0.2486, 0.5039, 0.3383], ["Si", 0.5069, 0.2532, 0.337], ["Ge", 0.7477, 0.0022, 0.3368], ["Si", 0.5012, 0.7479, 0.3366], ["Ge", 0.7541, 0.5049, 0.3382], ["Si", 0.1223, 0.125, 0.2938], ["Ge", 0.3778, 0.375, 0.2938], ["Si", 0.1223, 0.625, 0.2938], ["Ge", 0.3778, 0.875, 0.2938], ["Si", 0.6223, 0.125, 0.2938], ["Ge", 0.8778, 0.375, 0.2938], ["Si", 0.6223, 0.625, 0.2938], ["Ge", 0.8778, 0.875, 0.2938], ["Si", 0.0027, 0.0, 0.2518], ["Ge", 0.2472, 0.25, 0.2518], ["Si", 0.0027, 0.5, 0.2518], ["Ge", 0.2472, 0.75, 0.2518], ["Si", 0.5027, 0.0, 0.2518], ["Ge", 0.7472, 0.25, 0.2518], ["Si", 0.5027, 0.5, 0.2518], ["Ge", 0.7472, 0.75, 0.2518], ["Si", 0.1223, 0.375, 0.2098], ["Ge", 0.3778, 0.125, 0.2098], ["Si", 0.1223, 0.875, 0.2098], ["Ge", 0.3778, 0.625, 0.2098], ["Si", 0.6223, 0.375, 0.2098], ["Ge", 0.8778, 0.125, 0.2098], ["Si", 0.6223, 0.875, 0.2098], ["Ge", 0.8778, 0.625, 0.2098], ["Si", 0.0027, 0.25, 0.1679], ["Ge", 0.2472, 0.0, 0.1679], ["Si", 0.0027, 0.75, 0.1679], ["Ge", 0.2472, 0.5, 0.1679], ["Si", 0.5027, 0.25, 0.1679], ["Ge", 0.7472, 0.0, 0.1679], ["Si", 0.5027, 0.75, 0.1679], ["Ge", 0.7472, 0.5, 0.1679], ["Si", 0.1223, 0.125, 0.1259], ["Ge", 0.3778, 0.375, 0.1259], ["Si", 0.1223, 0.625, 0.1259], ["Ge", 0.3778, 0.875, 0.1259], ["Si", 0.6223, 0.125, 0.1259], ["Ge", 0.8778, 0.375, 0.1259], ["Si", 0.6223, 0.625, 0.1259], ["Ge", 0.8778, 0.875, 0.1259], ["Si", 0.0014, 0.0029, 0.0859], ["Ge", 0.2507, 0.2459, 0.0821], ["Si", 0.0071, 0.4981, 0.0814], ["Ge", 0.2442, 0.751, 0.0817], ["Si", 0.4976, 0.0057, 0.0829], ["Ge", 0.7449, 0.2536, 0.0819], ["Si", 0.5035, 0.4969, 0.0844], ["Ge", 0.7454, 0.7506, 0.0847], ["Si", 0.1252, 0.3653, 0.0377], ["Ge", 0.3923, 0.1397, 0.0364], ["Si", 0.1155, 0.8863, 0.0421], ["Ge", 0.3755, 0.6162, 0.0425], ["Si", 0.609, 0.3687, 0.0394], ["Ge", 0.8866, 0.1286, 0.0429], ["Si", 0.6105, 0.8699, 0.0436], ["Ge", 0.8805, 0.6319, 0.0429], ["Si", 0.0173, 0.2257, 0.9942], ["Ge", 0.2235, 0.0324, 0.999], ["Si", 0.9804, 0.7781, 0.0008], ["Ge", 0.2827, 0.4668, 0.9961], ["Si", 0.5041, 0.2708, 0.9759], ["Ge", 0.7652, 0.9786, 0.0074], ["Si", 0.5074, 0.7261, 0.0008], ["Ge", 0.7239, 0.5278, 0.0048], ["O", 0.636, 0.2753, 0.955], ["O", 0.4694, 0.2846, 0.7666], ["O", 0.8821, 0.7987, 0.666], ["Ga", 0.6874, 0.3521, 0.5694], ["Ga", 0.1103, 0.0073, 0.7575], ["O", 0.4766, 0.4795, 0.4671], ["Ga", 0.9674, 0.3261, 0.8612], ["Ga", 0.3839, 0.367, 0.581], ["N", 0.687, 0.6307, 0.7077], ["Ga", 0.0689, 0.4885, 0.6898], ["O", 0.8003, 0.9126, 0.7439], ["Ta", 0.3834, 0.0446, 0.575], ["N", 0.9918, 0.9555, 0.7982], ["O", 0.01, 0.0383, 0.6653], ["Ga", 0.3708, 0.0549, 0.9209], ["Ta", 0.649, 0.1025, 0.503], ["O", 0.6623, 0.8496, 0.5905], ["N", 0.9255, 0.2217, 0.8061], ["Ga", 0.9739, 0.775, 0.5693], ["O", 0.7173, 0.2107, 0.4651], ["O", 0.2805, 0.2927, 0.4646], ["O", 0.4357, 0.7608, 0.9606], ["O", 0.2526, 0.7416, 0.7725], ["Ga", 0.6377, 0.6464, 0.8223], ["O", 0.21, 0.2711, 0.804], ["Ta", 0.8968, 0.8098, 0.7756], ["O", 0.7174, 0.0099, 0.9564], ["N", 0.1262, 0.1423, 0.9689], ["Ga", 0.159, 0.8338, 0.5152], ["Ga", 0.6652, 0.498, 0.7419], ["Ta", 0.8301, 0.5646, 0.9046], ["O", 0.8388, 0.3731, 0.8896], ["O", 0.9298, 0.5391, 0.663], ["N", 0.784, 0.4929, 0.9552], ["Ga", 0.8437, 0.6624, 0.6912], ["Ga", 0.6497, 0.9714, 0.6304], ["O", 0.8099, 0.4466, 0.7686], ["O", 0.8502, 0.3977, 0.5775], ["Ta", 0.5404, 0.204, 0.719], ["O", 0.7749, 0.7486, 0.8056], ["O", 0.5952, 0.8695, 0.6712], ["O", 0.8766, 0.8723, 0.9818], ["Ta", 0.5541, 0.724, 0.5885], ["O", 0.5338, 0.4128, 0.5573], ["Ga", 0.4546, 0.5169, 0.5189], ["Ga", 0.7501, 0.2151, 0.6495], ["O", 0.2064, 0.7614, 0.4703], ["O", 0.2636, 0.1132, 0.8809], ["O", 0.9284, 0.6629, 0.7424], ["N", 0.079, 0.1643, 0.7329], ["O", 0.7645, 0.9913, 0.5128], ["O", 0.0095, 0.1987, 0.6109], ["O", 0.4935, 0.0344, 0.6218], ["Ta", 0.5158, 0.3754, 0.8111], ["O", 0.5024, 0.0428, 0.5366], ["O", 0.0264, 0.6961, 0.8094], ["O", 0.9971, 0.5724, 0.8961], ["O", 0.2461, 0.5657, 0.8371], ["Ga", 0.5228, 0.8754, 0.8559], ["Ta", 0.0328, 0.2091, 0.6771], ["O", 0.3861, 0.3757, 0.8485], ["Ga", 0.8667, 0.8891, 0.4859], ["Ta", 0.9123, 0.054, 0.8362], ["Ga", 0.2925, 0.0169, 0.8348], ["O", 0.7844, 0.071, 0.6192], ["O", 0.5278, 0.8072, 0.758], ["O", 0.6611, 0.909, 0.8832], ["Ga", 0.7778, 0.2919, 0.7896], ["O", 0.2808, 0.6357, 0.6133], ["Ga", 0.3831, 0.0069, 0.6679], ["N", 0.5685, 0.5234, 0.7879], ["O", 0.06, 0.7255, 0.9652], ["O", 0.5907, 0.5983, 0.6245], ["O", 0.8779, 0.2666, 0.6798], ["O", 0.6296, 0.6219, 0.4304], ["Ga", 0.4184, 0.9397, 0.7634], ["Ta", 0.2356, 0.8167, 0.6045], ["O", 0.4035, 0.426, 0.6367], ["O", 0.4098, 0.9159, 0.8944], ["O", 0.0861, 0.4814, 0.4666], ["O", 0.4116, 0.8155, 0.5974], ["O", 0.9266, 0.2639, 0.9587], ["N", 0.2962, 0.4623, 0.5398], ["Ga", 0.1307, 0.1738, 0.9126], ["O", 0.3987, 0.1533, 0.6939], ["Ga", 0.3207, 0.8084, 0.9263], ["Ga", 0.0077, 0.3217, 0.5716], ["O", 0.8004, 0.7285, 0.9211], ["O", 0.2214, 0.5142, 0.9504], ["Ga", 0.7046, 0.0335, 0.7647], ["O", 0.9039, 0.9555, 0.8853], ["Ga", 0.0228, 0.8723, 0.6717], ["O", 0.0808, 0.2817, 0.5269], ["O", 0.1431, 0.3383, 0.8918], ["O", 0.7123, 0.1967, 0.7496], ["Ta", 0.213, 0.4019, 0.845], ["Ga", 0.9148, 0.5328, 0.6054], ["Ga", 0.1828, 0.3768, 0.4984], ["O", 0.1707, 0.7963, 0.6583], ["O", 0.0683, 0.4732, 0.5916], ["O", 0.6653, 0.3393, 0.6253], ["O", 0.8625, 0.6675, 0.582], ["N", 0.1426, 0.7258, 0.5615], ["O", 0.4508, 0.9802, 0.8193], ["O", 0.4416, 0.1676, 0.9482], ["O", 0.0834, 0.8666, 0.7264], ["O", 0.6557, 0.2998, 0.8274], ["O", 0.0411, 0.4301, 0.7421], ["Ga", 0.9487, 0.0431, 0.6107], ["Ga", 0.7846, 0.3286, 0.9424], ["O", 0.2657, 0.0212, 0.7776], ["O", 0.7302, 0.5684, 0.8596], ["Ta", 0.7829, 0.8959, 0.919], ["O", 0.7544, 0.0398, 0.8181], ["O", 0.9469, 0.9636, 0.4469], ["O", 0.5107, 0.7226, 0.8427], ["O", 0.128, 0.1168, 0.4321], ["O", 0.5547, 0.037, 0.4583], ["O", 0.7799, 0.7651, 0.4686], ["Ga", 0.958, 0.5355, 0.7828], ["O", 0.3522, 0.8932, 0.7092], ["O", 0.3829, 0.8886, 0.4348], ["O", 0.2184, 0.7188, 0.8959], ["O", 0.6245, 0.6474, 0.9893], ["O", 0.1269, 0.3474, 0.6678], ["Ga", 0.1216, 0.622, 0.9283], ["O", 0.5451, 0.0454, 0.7471], ["O", 0.0261, 0.8995, 0.6035], ["O", 0.202, 0.8817, 0.8416], ["O", 0.3465, 0.206, 0.5785], ["O", 0.2734, 0.9871, 0.6255], ["O", 0.8819, 0.3773, 0.4385], ["O", 0.9905, 0.8613, 0.5215], ["O", 0.6816, 0.2083, 0.5461], ["O", 0.411, 0.3846, 0.976], ["O", 0.5922, 0.383, 0.7034], ["Ga", 0.2272, 0.7661, 0.7162], ["Ga", 0.3209, 0.5588, 0.6601], ["Ta", 0.1883, 0.7243, 0.8247], ["O", 0.2717, 0.9544, 0.953], ["Ta", 0.5563, 0.746, 0.7069], ["O", 0.5248, 0.659, 0.5382], ["O", 0.4254, 0.6511, 0.6896], ["O", 0.255, 0.9359, 0.5516], ["O", 0.0047, 0.1626, 0.8756], ["Ga", 0.193, 0.5651, 0.5693], ["N", 0.0422, 0.4321, 0.821], ["Ga", 0.5682, 0.4513, 0.6516], ["O", 0.1979, 0.5909, 0.6972], ["O", 0.6364, 0.1333, 0.6768], ["Ta", 0.0635, 0.2873, 0.7759]]}, "structure_after_r2scan": {"lattice_angstrom": [[11.106, 0.0, 0.0], [0.0, 11.106, 0.0], [0.0, 0.0, 33.077]], "sites_fractional": [["Si", 0.0287, 0.026, 0.414], ["Ge", 0.2377, 0.2314, 0.4171], ["Si", 0.9992, 0.4579, 0.4265], ["Ge", 0.2662, 0.784, 0.421], ["Si", 0.488, 0.9755, 0.4193], ["Ge", 0.7729, 0.2721, 0.4187], ["Si", 0.5252, 0.5213, 0.423], ["Ge", 0.7394, 0.7273, 0.4186], ["Si", 0.1217, 0.3683, 0.3766], ["Ge", 0.3897, 0.1242, 0.3788], ["Si", 0.1265, 0.8802, 0.3753], ["Ge", 0.377, 0.6251, 0.3828], ["Si", 0.6227, 0.3793, 0.3799], ["Ge", 0.8811, 0.1289, 0.3762], ["Si", 0.6239, 0.8688, 0.3778], ["Ge", 0.8976, 0.6166, 0.3837], ["Si", 0.0022, 0.2507, 0.3338], ["Ge", 0.254, 0.0052, 0.3353], ["Si", 0.0043, 0.7479, 0.337], ["Ge", 0.2476, 0.5022, 0.3378], ["Si", 0.5068, 0.2528, 0.3365], ["Ge", 0.7465, 0.0, 0.3366], ["Si", 0.4996, 0.7467, 0.3365], ["Ge", 0.7541, 0.5036, 0.3382], ["Si", 0.1223, 0.125, 0.2938], ["Ge", 0.3778, 0.375, 0.2938], ["Si", 0.1223, 0.625, 0.2938], ["Ge", 0.3778, 0.875, 0.2938], ["Si", 0.6223, 0.125, 0.2938], ["Ge", 0.8778, 0.375, 0.2938], ["Si", 0.6223, 0.625, 0.2938], ["Ge", 0.8778, 0.875, 0.2938], ["Si", 0.0027, 0.0, 0.2518], ["Ge", 0.2472, 0.25, 0.2518], ["Si", 0.0027, 0.5, 0.2518], ["Ge", 0.2472, 0.75, 0.2518], ["Si", 0.5027, 0.0, 0.2518], ["Ge", 0.7472, 0.25, 0.2518], ["Si", 0.5027, 0.5, 0.2518], ["Ge", 0.7472, 0.75, 0.2518], ["Si", 0.1223, 0.375, 0.2098], ["Ge", 0.3778, 0.125, 0.2098], ["Si", 0.1223, 0.875, 0.2098], ["Ge", 0.3778, 0.625, 0.2098], ["Si", 0.6223, 0.375, 0.2098], ["Ge", 0.8778, 0.125, 0.2098], ["Si", 0.6223, 0.875, 0.2098], ["Ge", 0.8778, 0.625, 0.2098], ["Si", 0.0027, 0.25, 0.1679], ["Ge", 0.2472, 0.0, 0.1679], ["Si", 0.0027, 0.75, 0.1679], ["Ge", 0.2472, 0.5, 0.1679], ["Si", 0.5027, 0.25, 0.1679], ["Ge", 0.7472, 0.0, 0.1679], ["Si", 0.5027, 0.75, 0.1679], ["Ge", 0.7472, 0.5, 0.1679], ["Si", 0.1223, 0.125, 0.1259], ["Ge", 0.3778, 0.375, 0.1259], ["Si", 0.1223, 0.625, 0.1259], ["Ge", 0.3778, 0.875, 0.1259], ["Si", 0.6223, 0.125, 0.1259], ["Ge", 0.8778, 0.375, 0.1259], ["Si", 0.6223, 0.625, 0.1259], ["Ge", 0.8778, 0.875, 0.1259], ["Si", 0.9988, 0.0032, 0.0857], ["Ge", 0.2498, 0.2461, 0.0814], ["Si", 0.0048, 0.4985, 0.0817], ["Ge", 0.2426, 0.7515, 0.0825], ["Si", 0.4966, 0.0059, 0.0826], ["Ge", 0.7428, 0.2555, 0.0828], ["Si", 0.5015, 0.4986, 0.0853], ["Ge", 0.7444, 0.751, 0.0845], ["Si", 0.1197, 0.3645, 0.0375], ["Ge", 0.3855, 0.1321, 0.0343], ["Si", 0.1088, 0.8799, 0.0421], ["Ge", 0.3704, 0.6154, 0.0433], ["Si", 0.6017, 0.3656, 0.041], ["Ge", 0.88, 0.1274, 0.0423], ["Si", 0.6061, 0.8684, 0.0428], ["Ge", 0.8751, 0.6267, 0.0418], ["Si", 0.0096, 0.2256, 0.9945], ["Ge", 0.2115, 0.0253, 0.9994], ["Si", 0.9758, 0.7715, 0.0006], ["Ge", 0.278, 0.4644, 0.9976], ["Si", 0.4892, 0.2582, 0.9798], ["Ge", 0.7601, 0.9759, 0.0073], ["Si", 0.4998, 0.7249, 0.0011], ["Ge", 0.7102, 0.5246, 0.0072], ["O", 0.6272, 0.2538, 0.9609], ["O", 0.4618, 0.2842, 0.7665], ["O", 0.8783, 0.7993, 0.6692], ["Ga", 0.6845, 0.345, 0.5696], ["Ga", 0.104, 0.999, 0.7583], ["O", 0.4749, 0.472, 0.4659], ["Ga", 0.9726, 0.3532, 0.8747], ["Ga", 0.3798, 0.3612, 0.5803], ["N", 0.6835, 0.6293, 0.7092], ["Ga", 0.0659, 0.4829, 0.6913], ["O", 0.7867, 0.9015, 0.7474], ["Ta", 0.381, 0.041, 0.5746], ["N", 0.9848, 0.9489, 0.7992], ["O", 0.0176, 0.0339, 0.6639], ["Ga", 0.3583, 0.0497, 0.9221], ["Ta", 0.6502, 0.0998, 0.502], ["O", 0.6641, 0.841, 0.5897], ["N", 0.9177, 0.2035, 0.7998], ["Ga", 0.9717, 0.7684, 0.5692], ["O", 0.7196, 0.2098, 0.4657], ["O", 0.2805, 0.2884, 0.4646], ["O", 0.4253, 0.757, 0.9608], ["O", 0.2461, 0.73, 0.7735], ["Ga", 0.6224, 0.6409, 0.8244], ["O", 0.2007, 0.2588, 0.8057], ["Ta", 0.886, 0.8026, 0.7791], ["O", 0.7165, 0.0041, 0.9554], ["N", 0.1138, 0.1359, 0.9691], ["Ga", 0.1571, 0.8249, 0.5149], ["Ga", 0.6603, 0.4948, 0.7426], ["Ta", 0.8095, 0.5529, 0.9071], ["O", 0.8178, 0.3621, 0.8905], ["O", 0.9276, 0.5373, 0.6645], ["N", 0.7608, 0.4841, 0.9563], ["Ga", 0.8411, 0.6606, 0.6929], ["Ga", 0.6492, 0.9608, 0.6287], ["O", 0.8042, 0.4426, 0.7702], ["O", 0.8457, 0.3948, 0.5774], ["Ta", 0.5343, 0.1974, 0.7198], ["O", 0.7672, 0.7365, 0.8097], ["O", 0.589, 0.8672, 0.6716], ["O", 0.8701, 0.8651, 0.9817], ["Ta", 0.5598, 0.7113, 0.5877], ["O", 0.5306, 0.4048, 0.557], ["Ga", 0.4525, 0.5083, 0.5176], ["Ga", 0.7486, 0.2078, 0.6505], ["O", 0.211, 0.7541, 0.4708], ["O", 0.2502, 0.1035, 0.8806], ["O", 0.9212, 0.6593, 0.7452], ["N", 0.0781, 0.1567, 0.7329], ["O", 0.7654, 0.9888, 0.5125], ["O", 0.0007, 0.1965, 0.6103], ["O", 0.4944, 0.0256, 0.6205], ["Ta", 0.5112, 0.3688, 0.8117], ["O", 0.4989, 0.0413, 0.5366], ["O", 0.0212, 0.6856, 0.8126], ["O", 0.9849, 0.5321, 0.9002], ["O", 0.2385, 0.5493, 0.8359], ["Ga", 0.5154, 0.8685, 0.8587], ["Ta", 0.0314, 0.2026, 0.678], ["O", 0.383, 0.3629, 0.8498], ["Ga", 0.8678, 0.8876, 0.485], ["Ta", 0.9064, 0.0559, 0.8366], ["Ga", 0.2861, 0.0064, 0.8357], ["O", 0.7828, 0.0624, 0.6217], ["O", 0.5228, 0.7983, 0.7588], ["O", 0.6577, 0.8867, 0.885], ["Ga", 0.7744, 0.2867, 0.7901], ["O", 0.274, 0.6221, 0.6142], ["Ga", 0.3887, 0.9931, 0.6678], ["N", 0.563, 0.5172, 0.7887], ["O", 0.0524, 0.7213, 0.9632], ["O", 0.593, 0.5885, 0.625], ["O", 0.8749, 0.2566, 0.6822], ["O", 0.6292, 0.6178, 0.4327], ["Ga", 0.4132, 0.9314, 0.7648], ["Ta", 0.2404, 0.8035, 0.6049], ["O", 0.4018, 0.4176, 0.6366], ["O", 0.3986, 0.9102, 0.8952], ["O", 0.0835, 0.4803, 0.466], ["O", 0.4158, 0.7923, 0.6008], ["O", 0.9219, 0.2721, 0.9585], ["N", 0.2943, 0.4565, 0.5393], ["Ga", 0.1179, 0.1625, 0.9128], ["O", 0.3954, 0.1388, 0.6945], ["Ga", 0.3068, 0.8003, 0.9268], ["Ga", 0.0021, 0.3177, 0.5706], ["O", 0.8156, 0.7184, 0.9202], ["O", 0.2225, 0.5159, 0.951], ["Ga", 0.6962, 0.0281, 0.7672], ["O", 0.8971, 0.9585, 0.8864], ["Ga", 0.0234, 0.8673, 0.6705], ["O", 0.08, 0.2796, 0.5268], ["O", 0.1432, 0.3334, 0.895], ["O", 0.7003, 0.1905, 0.7511], ["Ta", 0.2122, 0.3864, 0.8462], ["Ga", 0.9119, 0.5266, 0.6065], ["Ga", 0.1791, 0.3731, 0.4963], ["O", 0.1681, 0.7873, 0.6574], ["O", 0.0641, 0.4671, 0.592], ["O", 0.6648, 0.3318, 0.6258], ["O", 0.86, 0.6628, 0.5842], ["N", 0.1409, 0.7187, 0.5619], ["O", 0.4453, 0.9716, 0.8206], ["O", 0.424, 0.1751, 0.9438], ["O", 0.0846, 0.8614, 0.7254], ["O", 0.6498, 0.2913, 0.8268], ["O", 0.0368, 0.4279, 0.7438], ["Ga", 0.9468, 0.0396, 0.6105], ["Ga", 0.7676, 0.3177, 0.9446], ["O", 0.2605, 0.0099, 0.7782], ["O", 0.6969, 0.5594, 0.8654], ["Ta", 0.7837, 0.8873, 0.9202], ["O", 0.7469, 0.033, 0.8205], ["O", 0.9604, 0.9666, 0.4509], ["O", 0.492, 0.7189, 0.842], ["O", 0.1312, 0.1161, 0.4312], ["O", 0.5562, 0.0324, 0.4582], ["O", 0.7797, 0.7645, 0.4684], ["Ga", 0.9547, 0.5276, 0.7851], ["O", 0.354, 0.8787, 0.7093], ["O", 0.3806, 0.8897, 0.4356], ["O", 0.2066, 0.7072, 0.8949], ["O", 0.6168, 0.6463, 0.9891], ["O", 0.1235, 0.3427, 0.6688], ["Ga", 0.1101, 0.6086, 0.9287], ["O", 0.5376, 0.0388, 0.7485], ["O", 0.0165, 0.8932, 0.6041], ["O", 0.1955, 0.8716, 0.8417], ["O", 0.3402, 0.2009, 0.5798], ["O", 0.2789, 0.9722, 0.6256], ["O", 0.8813, 0.3773, 0.4383], ["O", 0.9889, 0.8521, 0.5215], ["O", 0.6799, 0.2003, 0.5474], ["O", 0.4048, 0.3804, 0.9785], ["O", 0.5872, 0.3794, 0.7043], ["Ga", 0.2238, 0.7578, 0.7172], ["Ga", 0.3189, 0.5486, 0.661], ["Ta", 0.1847, 0.7132, 0.8262], ["O", 0.2569, 0.9474, 0.9523], ["Ta", 0.5507, 0.7423, 0.7072], ["O", 0.5246, 0.649, 0.5378], ["O", 0.4259, 0.6401, 0.6901], ["O", 0.258, 0.9226, 0.553], ["O", 0.9938, 0.1721, 0.8745], ["Ga", 0.189, 0.5568, 0.5687], ["N", 0.0318, 0.4159, 0.823], ["Ga", 0.5658, 0.4417, 0.6516], ["O", 0.1962, 0.5843, 0.6981], ["O", 0.6297, 0.1334, 0.6773], ["Ta", 0.0551, 0.2805, 0.7766]]}, "definitions": "The barrier for holes is the channel's valence edge less the insulator's, and that for electrons is the insulator's conduction edge less the channel's. By our own rule, the glass's valence edge passes over one filled level for every 20 anions, which in oxides usually puts it 0.2 to 0.7 eV under the highest, and with nitrogen can put it further. Its conduction edge passes over up to as many empty levels that are spread over fewer than ten atoms.", "run_times": ["r²SCAN and HSE06 on the channel's crystal in our DFT code (8 atoms): 40 s on 16 vCPUs (AMD EPYC).", "melt, quench and vibrations of the glass with PET-MAD, 6 runs (117 atoms): 1,691 to 1,988 s each on 4 vCPUs (AMD EPYC, Intel Xeon).", "r²SCAN relaxation of the glass in our DFT code, 6 runs (117 atoms): 135 to 713 s each on 16 vCPUs (AMD EPYC, Intel Xeon).", "levels of the glass in our DFT code, once with HSE06 and twice with dielectric-dependent PBE0, 6 runs (117 atoms): 462 to 620 s each on 16 vCPUs (AMD EPYC, Intel Xeon).", "melt and quench of the insulator on the channel with PET-MAD, 10 runs (239 atoms): 465 to 1,227 s each on 16 vCPUs (AMD EPYC, Intel Xeon).", "r²SCAN relaxation of the stack in our DFT code, 10 runs (239 atoms): 281 to 598 s each on 16 vCPUs (AMD EPYC, Intel Xeon)."]}